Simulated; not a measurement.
{"property": "core-level binding energies and their shifts (XPS)", "surface": "Si(100)-(2×1), with one F on each dimer atom", "species": "Cl2 (chlorine), after a reaction on the surface. It is split into 2 × Cl (bonded to the surface's Si). Within the adsorbate 1 Cl–Cl bond opened. Within the slab 1 Si–Si bond opened.", "structure_from": "r²SCAN+rVV10 in our DFT code relaxed it, after a search with a learned potential. That search was for the whole adsorbate and met this product on the way, so other products may lie lower, and the barrier to it wasn't calculated. In that functional it lies at -3.91 eV from the clean slab and the free adsorbate.", "series": ["Core levels of the products of the adsorption of chlorinating gases on Si(100)-(2×1), with one F on each dimer atom, changing the gas", "Core levels of the products of the adsorption of Cl2 on Si(100), changing how the surface is ended"], "slab": "The slab was cut from the bulk crystal, with 7 atomic layers and an H-capped back. The lowest 2 layers and their H are held. Here its cell has 56 Si, 16 H, 8 F and 2 Cl in all, on 1.18 nm², which makes 0.85 of the added species per nm².", "definition": "A binding energy is the energy that takes one electron out of that atom's core shell, with the other electrons relaxed and the nuclei held, as in the main line of an X-ray photoelectron spectrum (XPS). It counts from the clean face's vacuum level, with the substrate's own lines held where they are on the clean face, as spectra are aligned in practice. A measured spectrum counts from the sample's Fermi level, and so lies several eV lower, so it's the distances between the lines here, the substrate's included, that compare with one. A shift is this line less the other, so that a positive one is a higher binding energy. Its initial-state part is the change in the depth of the shell's Kohn–Sham level without a hole, and its final-state part is the rest, which is negative where the hole is better screened. Satellites, multiplets and vibrations are left out.", "method": "Plane-wave PAW DFT in VASP 6.6.1, in r²SCAN, HSE06 and PBEsol, all on that one structure, with a cutoff of 450 eV, real-space projectors, Gaussian smearing of 0.05 eV, a shifted 2×2 mesh, and the Coulomb kernel cut off across the vacuum. The PAW files are Si_GW, H, F and Cl_GW. Each energy is the difference of two self-consistent total energies, with and without the hole (ΔSCF). The hole is spherical and has no spin, and the rest of the core is frozen. The runs have no spin. The electron leaves the slab. Our own classical correction turns the thin slab, with a hole in every cell, into a thick solid with one hole. It treats the hole as a charge in a layered dielectric (after Komsa and Pasquarello, Phys. Rev. Lett. 110, 095505, 2013), whose permittivity is the slab's own answer to a field in r²SCAN. With a hole the bands' fillings are held, with few or no empty bands, so VASP's warnings of too few bands and of their order are expected. The energy is minimised until a step gains under 3 meV, or for at most 16 steps (twice, if those still gain over 30), in PBEsol from the ground state's orbitals, and then in each other functional from the last one's. That aims at the state which grows out of the ground state, though where the hole pulls an empty level down, electrons can drift into it. HSE06 took one point of that mesh, plus r²SCAN's change from there to the whole mesh. Charges are Bader's, from critic2, and count the hole's own. They're only a rough guide to a shift, since a hole makes its atom's basin swell, and the border between two atoms of one element moves easily. So a species' gain of Bader electrons overstates what the hole draws from the slab, most of all where its atom is bonded to the surface. A bond here is a distance within about 0.4 Å of the sum of two covalent radii.", "scale": "The calculation gives only differences, so each functional is made to match one measured line of each element, which no shift depends on: Cl 2p3/2 at 207.39 eV in HCl gas (as given by Beach, 1985); Si 2p3/2 at 107.1 eV in SiH4 gas (our estimate from the 107.3 eV that Ozaki et al., 2016 give for Si 2p, which we take for the doublet's centre).", "known_errors": "Our lab check was on bare and ended faces of Si, Ge, diamond and SiC, small organic molecules on Si and Ge, and bare III–V faces. r²SCAN missed 31 measured shifts between two lines of one element in one sample by 0.12 eV on average, or 25% of their mean size (HSE06 by 0.12 eV and PBEsol by 0.14 eV), and by 0.6 at most, and had the right sign in 24 of the 25 of 0.2 eV or more. It missed 6 distances between lines of unlike elements by 0.17 eV on average, or 0.06% (HSE06 by 0.16 eV and PBEsol by 0.24 eV), and by 0.3 at most. In a change of those from one species or surface to another it missed by 0.23 eV, or 25% of the changes' mean size. That met our own marks. On the molecules by which we chose the PAW files, r²SCAN's shifts differed on average from those of all-electron PySCF, whose whole core relaxes, by 0.09 eV for Cl (3%; 7 molecules; 0.03 eV in the final-state part alone) and 0.18 eV for Si (7%; 6 molecules; 0.11 eV in the final-state part alone). In tests on a few insulators and semiconductors, a line moved by 0.03 eV on average and 0.16 at most with the holes twice as far apart, at the same coverage (21 holes, in PBEsol); by 0.03 eV on average and 0.10 at most with a thicker slab (9 holes, in PBEsol); by 0.01 eV on average and 0.08 at most with a finer k-mesh (15 holes, in PBEsol); by 0.03 eV on average and 0.13 at most with a cutoff of 600 eV and exact projectors (9 holes, in r²SCAN). No shift of a surface species from a free molecule was checked against measurements, and such a one also has the error of the face's vacuum level. The lines are for this coverage, and include the field of the species in the other cells. In three PBEsol tests outside metals, a quarter of the coverage moved a line by 0.14 to 0.37 eV, or 14 to 27% of the species' change to the vacuum level. A line also depends on its structure: bonds 0.02 Å shorter moved one molecule's Hf 4f by 0.22 eV.", "substrate": {"about": "Its own lines are of a hole on one atom near the clean slab's middle, which is only 6 Å under its outermost atoms, moved by their initial-state shifts to the mean of that element's atoms there.", "binding_energy_eV": {"Si 2p3/2": {"r²SCAN": 105.54, "HSE06": 105.72, "PBEsol": 105.63}}, "standard_deviation_of_those_atoms'_levels_in_r²SCAN_eV": {"Si": 0.11}, "electronic_permittivity_in_the_slab's_middle_in_r²SCAN": 11.2, "change_of_the_vacuum_level_from_the_clean_face's_in_r²SCAN_eV": -0.22}, "lines": [{"line": "Cl 2p3/2", "atom": "Cl1", "which_is": "Cl, bonded to Si of the surface", "atoms_like_it_with_itself": 2, "bond_lengths_ang": {"surface Si": [2.03]}, "height_over_the_clean_face's_outermost_heavy_atom_ang": 0.7, "binding_energy_eV": {"r²SCAN": 205.41, "HSE06": 205.45, "PBEsol": 205.35}, "shifts": [{"from": "free Cl2's Cl bonded to Cl", "eV": {"r²SCAN": -2.51, "HSE06": -2.45, "PBEsol": -2.56}, "initial-state_part_in_r²SCAN_eV": -0.28, "final-state_part_in_r²SCAN_eV": -2.23}], "in_r²SCAN": {"bader_charge_without_and_with_the_hole_e": [-0.7, 0.03], "species'_gain_of_bader_electrons_with_the_hole": 0.25, "range_of_the_like_atoms'_initial-state_shifts_from_this_one_eV": [0.0, 0.32], "correction_for_the_hole's_images_already_included_eV": 2.69}}, {"line": "Si 2p3/2", "atom": "Si2", "which_is": "surface Si bonded to F and 2 Si, and to Cl of the species", "atoms_like_it_with_itself": 2, "bond_lengths_ang": {"F": [1.61], "Si": [2.33, 2.33], "species Cl": [2.04]}, "height_over_the_clean_face's_outermost_heavy_atom_ang": -1.5, "binding_energy_eV": {"r²SCAN": 107.54, "HSE06": 107.7, "PBEsol": 107.42}, "shifts": [{"from": "the substrate's own line", "eV": {"r²SCAN": 2.0, "HSE06": 1.98, "PBEsol": 1.79}, "initial-state_part_in_r²SCAN_eV": 1.29, "final-state_part_in_r²SCAN_eV": 0.71}], "in_r²SCAN": {"bader_charge_without_and_with_the_hole_e": [1.28, 0.61], "range_of_the_like_atoms'_initial-state_shifts_from_this_one_eV": [0.0, 0.12], "correction_for_the_hole's_images_already_included_eV": 2.37}}], "agreement_of_the_functionals": {"shifts_whose_sign_they_agree_on": 2, "shifts_whose_sign_they_disagree_on": 0, "their_mean_span": "0.16 eV, or 7% of the shifts' mean size"}, "clean_face's_top_atoms'_binding_energies_in_r²SCAN_eV": ["Si bonded to F and 3 Si, 1.5 Å deep: 106.64", "Si bonded to 4 Si, 2.7 Å deep: 105.44"], "structure": {"about": "In Å, with z along the outward normal. The atoms with lines are numbered, and the rest of the species and the slab's nearest atoms follow.", "cell_ang": [[10.872, 0.0, 0.0], [0.0, 10.872, 0.0], [0.0, 0.0, 22.0]], "atoms": ["Cl1 0.00 0.00 0.00", "Si2 -2.70 2.70 -2.17", "Cl -3.70 3.70 -0.70", "F -1.68 1.69 -1.43", "Si 0.19 -0.19 -2.02", "Si -1.34 4.13 -3.41", "Si -4.13 1.34 -3.41", "F 1.34 -1.33 -2.07", "F -5.73 5.74 -0.61", "Si -5.99 5.99 -2.18"]}, "run_times": ["the ground state of a slab in VASP, in PBEsol and then r²SCAN, with its answer to a field (82 atoms): 476 s on 16 vCPUs (AMD EPYC).", "the ground state of a slab in VASP, in PBEsol and then r²SCAN and then HSE06 (82 atoms): 389 s on 16 vCPUs (AMD EPYC).", "a core hole of a slab in VASP, in PBEsol and then r²SCAN, 2 runs (82 atoms): 200 to 303 s each on 16 vCPUs (AMD EPYC).", "a core hole of a slab in VASP, in PBEsol and then r²SCAN and then HSE06, 2 runs (82 atoms): 279 to 415 s each on 16 vCPUs (AMD EPYC)."]}